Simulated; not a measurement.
{"formula": "Zr3NiPt2Zn2Al", "space_group": "Amm2", "property": "Bader charges", "method": {"name": "r²SCAN, with Bader's analysis of the density", "program": "our DFT code", "known_error": "In our tests on over 100 crystals, our DFT code's and VASP's mean charges of an element differed by 0.01 e in the median, and by about 0.3 e at most, in perchlorates, where our DFT code's match a calculation with all the electrons."}, "notes": ["A Bader charge is not an oxidation state: in a salt it's usually smaller, and in an alloy it also counts how the atoms share the space.", "Our own script averages the atoms' charges, and gives any maximum of the density on a bond between two like atoms of a non-metal or metalloid to those atoms.", "Electrons between the atoms, as in an electride, count as an atom's unless the density has a maximum there.", "The values leave out spin–orbit coupling."], "structure": {"cell": {"a": 3.495, "b": 12.347, "c": 7.035}, "sites": [["Zr", "2a", 0, 0, 0], ["Zr", "4d", 0, 0.2016, 0.4145], ["Ni", "2a", 0, 0, 0.6062], ["Pt", "4e", 0.5, 0.1632, 0.1149], ["Zn", "4e", 0.5, 0.1263, 0.7334], ["Al", "2b", 0.5, 0, 0.3684]], "relaxed_in": "r²SCAN", "starting_structure": "a calculated one from the Open Quantum Materials Database"}, "values": {"mean_charges_e": {"Zr": 1.7, "Ni": -1.64, "Pt": -2.27, "Zn": -0.17, "Al": 1.42}, "mean_basin_volumes_Å3": {"Zr": 13.7, "Ni": 19.1, "Pt": 25.9, "Zn": 15.2, "Al": 9.2}}, "ground_state": {"method": "r²SCAN", "program": "our DFT code", "energy_above_hull_meV_per_atom": 4, "magnetic_order": "none"}, "run_times": {"this_property": ["Our DFT code, r²SCAN single point with Bader charges (9 atoms, 576 k-points): 51 s on 4 vCPUs (AMD EPYC)."]}}